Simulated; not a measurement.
{"formula": "K2NiF5", "space_group": "P4/mmm", "property": "electric field gradients and quadrupole couplings", "method": {"name": "r²SCAN+U (U = 2.4 eV on Ni)", "program": "our DFT code", "known_error": "In our tests on 74 crystals, none a known magnet or with a U, 83 quadrupole couplings lay typically 10% from the measured ones, but small ones can be far off, and in four salts with nearly degenerate d orbitals Fe's Mössbauer splittings were mostly 1.6 to 3 times too large."}, "notes": ["The gradients are for atoms at rest. Vzz is the tensor's principal value of largest size. A coupling is the size of eQVzz/h, for the isotope's tabulated quadrupole moment Q (Stone, IAEA, INDC(NDS)-0833, 2021). A site's number counts its element's sites in the structure's order.", "The gradient at Ni is less sure than the known error says. In our repeats of gradients over 0.3 × 10²¹ V/m² that passed our other checks, our DFT code's and VASP's sizes differed by over a quarter at 17 of 48 sites of Ni and 12 of 44 of Ir, against 4% of all others.", "The gradients are those of the magnetic state, whose order, uneven filling of the orbitals or slight distortion can give a site a gradient or an asymmetry that the structure's symmetry forbids. Where it makes a site's atoms differ, the largest is given. An NQR line leaves out the hyperfine field of that order, which would split it.", "The remaining notes are on the crystal's structure and ground state.", "In our tests on five chlorides and bromides, the gap in r²SCAN with a U was up to 1.5 eV too narrow. We have tested no fluoride, whose gap may be several eV too narrow.", "r²SCAN+U can choose the wrong magnetic order, or give one to a crystal that really has none."], "caution": "The crystal's structure or ground state is in some doubt; see the notes after the results.", "values": {"sites": {"K": {"Vzz_1e21_V_per_m2": 2.24, "asymmetry": 0.2, "Vzz_axis": "at right angles to c", "isotope": "39K", "quadrupole_coupling_size_MHz": 3.26, "highest_NQR_line_MHz": 1.64}, "Ni": {"Vzz_1e21_V_per_m2": -10.7, "asymmetry": 0.0, "isotope": "61Ni", "quadrupole_coupling_size_MHz": 42.0, "highest_NQR_line_MHz": 21.0}, "F1": {"Vzz_1e21_V_per_m2": 12.5, "asymmetry": 0.0}, "F2": {"Vzz_1e21_V_per_m2": 15.7, "asymmetry": 0.07}}}, "structure": {"cell": {"a": 5.714, "c": 3.937}, "sites": [["K", "2e", 0, 0.5, 0.5], ["Ni", "1a", 0, 0, 0], ["F", "1b", 0, 0, 0.5], ["F", "4j", 0.2246, 0.2246, 0]], "relaxed_in": "r²SCAN+U (U = 2.4 eV on Ni)", "starting_structure": "a calculated one, made by putting other elements into a structure from the Materials Project or the Crystallography Open Database and relaxing it with the learned potential PET-OMat"}, "ground_state": {"method": "r²SCAN+U", "program": "our DFT code", "energy_above_hull_meV_per_atom": 1, "magnetic_order": "antiferromagnetic"}, "notes_on_the_results": {"notes": ["The remaining notes are on the crystal's structure and ground state.", "The electrons with a U may settle in several states, and this is the lowest that a search found in this cell."]}, "run_times": {"this_property": ["Our DFT code, r²SCAN+U single point with electric field gradients (16 atoms, 192 k-points, spin-polarised): 7 s on 16 vCPUs (AMD EPYC)."]}}